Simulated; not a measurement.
{"formula": "La2NiSnO6", "space_group": "P2_1/c", "property": "Mössbauer parameters", "of": {"nucleus": "119Sn"}, "method": {"name": "r²SCAN", "program": "dft", "known_error": "In our tests its isomer shifts missed 27 measured ones by 0.12 mm/s on average, and its splittings were typically a quarter off, and too large for tin(II)."}, "notes": ["Those differ slightly, which adds to the error of any difference between the runs, and can by itself fail a check.", "The parameters are for atoms at rest. Velocities are for the γ ray of 23.87 keV. They are calculated without the U, on the structure and in the magnetic order that r²SCAN+U gave. The splitting has the sign of eQVzz, for the excited level's tabulated quadrupole moment Q of −132 mb (Stone, IAEA, INDC(NDS)-0833, 2021).", "The hyperfine field rests on the calculated magnetic order, leaves out its orbital and dipolar parts, and isn't given as a value. At Sb in Pd₂MnSb it was 15% too large (Phys. Rev. C 13, OSTI 7362589).", "The isomer shift is against CaSnO₃ or SnO₂, from the density at the nucleus by a straight line that is fitted to the measured shifts of 27 sites. How well it ranks similar crystals hasn't been tested.", "Spin–orbit coupling is left out, which can move the gradients at and beside Sn. In our tests it moved some heavy elements' by next to nothing, and Bi's in Bi₂Se₃ by over half.", "The gradients are those of the magnetic state, whose order, uneven filling of the orbitals or slight distortion can give a site a gradient or an asymmetry that the structure's symmetry forbids.", "Where the asymmetry is near 1, the signs and Vzz's axis say little.", "A range runs over a site's atoms, which the magnetic state makes differ.", "The remaining notes are on the crystal's structure and ground state.", "In our tests on oxides of divalent Mn or Ni, the gap in r²SCAN with a U was mostly too narrow, by up to 1.8 eV.", "r²SCAN+U can choose the wrong magnetic order, or give one to a crystal that really has none."], "values": {"sites": {"Sn": {"isomer_shift_mm_per_s": 0.19, "quadrupole_splitting_mm_per_s": 0.12, "Vzz_1e21_V_per_m2": {"from": -1.32, "to": -1.28}, "asymmetry": {"from": 0.88, "to": 0.9}, "contact_hyperfine_field_T": null}}}, "structure": {"cell": {"a": 5.632, "b": 5.738, "c": 9.773, "beta": 124.9}, "sites": [["La", "4e", 0.238, 0.0449, 0.7493], ["Ni", "2a", 0, 0, 0], ["Sn", "2d", 0.5, 0, 0.5], ["O", "4e", 0.1593, 0.2043, 0.4516], ["O", "4e", 0.2471, 0.7087, 0.4502], ["O", "4e", 0.3439, 0.0269, 0.2516]], "relaxed_in": "r²SCAN+U (U = 2.4 eV on Ni)", "starting_structure": "a calculated one from the Alexandria database"}, "ground_state": {"method": "r²SCAN+U", "program": "dft", "energy_above_hull_meV_per_atom": 4, "magnetic_order": "antiferromagnetic"}, "notes_on_the_results": {"notes": ["At Sn the calculation gives a contact hyperfine field of size 7.8 to 8.1 T.", "By Löwdin's projections, Sn's valence shell holds 0.80 s and 1.56 p electrons, of which the p orbital along the axis of Vzz holds 0.52 electrons, and the two across it 0.52 each on average. These counts move charge from anions to cations, so they compare only between sites with like neighbours, and to about 0.03 electron. In our tests an imbalance of under 0.2 electron followed the gradient poorly. In a few test crystals an s electron was worth about +3.6 mm/s of shift, and a p electron −0.4."]}, "run_times": {"this_property": ["r²SCAN single point, 2 runs (40 atoms, spin-polarised): 27 s (16 k-points) and 44 s (96 k-points) on 16 vCPUs (AMD EPYC).", "r²SCAN single point with electric field gradients (40 atoms, 96 k-points, spin-polarised): 78 s on 16 vCPUs (AMD EPYC).", "r²SCAN single point (40 atoms, 96 k-points, spin-polarised): 1.9 min on 16 vCPUs (AMD EPYC).", "Together these used 71 vCPU-minutes."]}}